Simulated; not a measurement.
{"formula": "Gd5Ru2O12", "space_group": "C2/m", "property": "vacancy", "of": {"defect": "Gd vacancy", "site": ["Gd", "4i", 0.3097, 0, 0.6697], "charge": 0}, "method": {"name": "r²SCAN supercell, relaxed in a fixed cell", "program": "dft", "known_error": "In 25 pure metals the vacancy's energy was 0.3 eV from the measured one on average and up to 1.1 eV off, and five vacancies other than O's in compounds with a gap were 0.2 to 1.1 eV too low; no alloy or metallic compound was checked, and of magnetic compounds only two oxides, whose O vacancies were 0.3 and 0.9 eV too high."}, "notes": ["Those differ slightly, which adds to the error of any difference between the runs, and can by itself fail a check.", "It is in an antiferromagnetic supercell of 114 atoms that repeats every 11.4 Å.", "In the compound the chemical potential of Gd is at most its element's, and wherever it is lower, the vacancy costs less by as much.", "Only the neutral defect was calculated, though in a crystal with a gap a charged one may cost less.", "An element's sites are numbered in the order in which the structure lists them.", "The remaining notes are on the crystal's structure and ground state.", "r²SCAN can choose the wrong magnetic order, or give one to a crystal that really has none."], "caution": "Some of these results are doubtful; see the notes after them.", "structure": {"cell": {"a": 12.471, "b": 5.846, "c": 7.429, "beta": 107.47}, "sites": [["Gd", "2a", 0, 0, 0], ["Gd", "4i", 0.304, 0, 0.1412], ["Gd", "4i", 0.3097, 0, 0.6697], ["Ru", "4h", 0, 0.2356, 0.5], ["O", "4i", 0.0003, 0, 0.69], ["O", "4i", 0.4996, 0, 0.3228], ["O", "8j", 0.1539, 0.2507, 0.0756], ["O", "8j", 0.162, 0.2564, 0.5811]], "relaxed_in": "r²SCAN", "starting_structure": "a calculated one from the Open Quantum Materials Database"}, "values": {"formation_energy_with_its_atom_put_in_its_element_eV": 12.23, "the_same_with_no_atom_moved_eV": 14.25, "element_as": "ferromagnetic hcp Gd (space group P6_3/mmc)", "change_of_net_moment_muB": 6.0}, "ground_state": {"method": "r²SCAN", "program": "dft", "energy_above_hull_meV_per_atom": 0, "magnetic_order": "antiferromagnetic"}, "notes_on_the_results": {"notes": ["Of the sites that DFT relaxed, the cheapest is Gd3.", "Relaxing moves the nearest atoms: 7 O by 0.01 to 0.40 Å outwards.", "The crystal's gap in r²SCAN is 1.20 eV, and the vacancy leaves 6.0 empty states in it, about 0.6 eV above the valence band (from 0.3 to 0.9 eV in this cell). Further empty levels lie down to about 0.2 eV under the conduction band.", "Many real oxides, nitrides and halides trap a hole on one or two anions beside a cation's vacancy, and a functional without exact exchange tends to spread it. So such a vacancy's empty levels may lie much deeper in the gap, and nothing here shows that it is a shallow acceptor.", "A learned potential (PET-OMat) gave DFT its first guesses, and found no other low minimum by pushing the atoms around this vacancy. 12 further starting structures for DFT had a new bond between two of the vacancy's anions. Those gave no clearly lower form. Also relaxed: Gd3 from the undistorted crystal, 0.03 eV higher (its largest move is O's 0.37 Å); Gd1 from the undistorted crystal, 0.31 eV higher (its largest move is O's 0.35 Å); Gd2 from the undistorted crystal, 0.34 eV higher (its largest move is O's 0.33 Å); Gd2 from its first guess, 0.45 eV higher; Gd1 from its first guess, 0.47 eV higher; Gd2 from a starting structure with bonded anions, 1.74 eV higher; Gd1 from a starting structure with bonded anions, 1.83 eV higher; Gd1 from a starting structure with bonded anions, 1.89 eV higher; Gd1 from a starting structure with bonded anions, 1.96 eV higher; Gd1 from a starting structure with bonded anions, 2.02 eV higher; Gd2 from a starting structure with bonded anions, 2.29 eV higher; Gd3 from a starting structure with bonded anions, 2.31 eV higher; and 3 more.", "The remaining notes are on the crystal's structure and ground state.", "Without a U, the gap in r²SCAN of a compound with moments on an open d shell can be several times too narrow.", "The ground state leaves out spin–orbit coupling, which is strong on Ru, and can change or remove the moments, and with them the order and any gap."]}, "run_times": {"this_property": ["The learned potential PET-OMat, relaxations of a supercell with a vacancy (113 atoms, 3 defect positions): 2.8 min on 16 vCPUs (AMD EPYC).", "r²SCAN relaxation in a fixed cell, 19 runs (4 k-points, spin-polarised): from 2.4 min (114 atoms, 6 steps) to 11 min (113 atoms, 24 steps) on 16 vCPUs (AMD EPYC), summing to 1.8 h.", "r²SCAN single point, 10 runs (spin-polarised): from 16 s (38 atoms, 12 k-points) to 5.0 min (113 atoms, 12 k-points) on 16 vCPUs (AMD EPYC), summing to 22 min.", "r²SCAN single point (113 atoms, 4 k-points, spin-polarised): 8.8 min on 16 vCPUs (AMD EPYC).", "Together these used 38 vCPU-hours.", "Its runs, timed or not, include those on the perfect crystal, but not any shared ones behind its element's energy."]}}